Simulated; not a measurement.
{"formula": "C15H11MnN12", "space_group": "P-1", "property": "orbital make-up of the electronic states", "method": {"name": "r²SCAN+rVV10, with Löwdin's projections of the states", "program": "our DFT code", "known_error": "In our tests on 61 crystals, our DFT code and VASP agreed within 0.05 eV on a centre and 1 point on a share nine times in ten, but another choice of orbitals often changes a share by 10 to 60% of itself, and typically moves a centre by 0.1 eV, or by 0.3 for an early metal's d and 0.7 for a metal's p."}, "notes": ["Our DFT code projects the states on free atoms' orbitals, made orthogonal by Löwdin's method, and our own script averages over energy, so counts and shares are approximate.", "A shell's centre is the mean energy of the middle 80% of its filled states, over all its element's atoms, and its marks are the means around their 10% and 90% points. Its count includes its share of the bonds, so a formally empty shell has one too.", "What a shell has below the lowest energy that is counted, as in the 2s bands of N, O and F, is left out, so its count can be short.", "Energies are from the valence-band top, and states are counted down to −12 eV. A shell may have gaps between its marks, so its centre is a mean and needn't be a level. Weight in a distant band can pull a mark far out, and the centre too.", "The shares of the highest filled and the lowest empty state are means over any states that are degenerate with them. Those within 0.3 eV can differ, since a flatter band nearby can outweigh that state.", "The rest of the states lies in shells that aren't named, such as most elements' outer s, or in no orbital, as between the atoms. Most metals' empty p shells aren't projected on, so their neighbours' counts and shares take in part of that weight.", "The remaining notes are on the crystal's structure and ground state.", "r²SCAN makes azides too stable beside N₂. So an azide can seem stable though the real one would release energy by giving off N₂.", "Without a U, the gap in r²SCAN+rVV10 of a compound with moments on an open d shell can be several times too narrow.", "r²SCAN+rVV10 can choose the wrong magnetic order, or give one to a crystal that really has none."], "caution": "The crystal's structure or ground state is in some doubt; see the notes after the results.", "values": {"filled_shells": {"Mn 3d": {"electrons_per_atom": 5.1, "centre_eV": -3.02, "lower_mark_eV": -6.4, "upper_mark_eV": -0.5}, "C 2p": {"electrons_per_atom": 2.6, "centre_eV": -5.89, "lower_mark_eV": -9.7, "upper_mark_eV": -2.6}, "N 2p": {"electrons_per_atom": 3.2, "centre_eV": -5.25, "lower_mark_eV": -8.4, "upper_mark_eV": -1.3}, "H 1s": {"electrons_per_atom": 0.6, "centre_eV": -6.81, "lower_mark_eV": -9.9, "upper_mark_eV": -4.3}}, "shares_within_0.3_eV_of_the_valence_band_top_percent": {"Mn 3d": 46, "N 2p": 37, "C 2p": 5, "H 1s": 2, "the rest": 10}, "shares_within_0.3_eV_of_the_conduction_band_bottom_percent": {"N 2p": 45, "Mn 3d": 39, "C 2p": 8, "the rest": 9}, "shares_of_the_highest_filled_state_percent": {"Mn 3d": 45, "N 2p": 39, "C 2p": 5, "H 1s": 1, "the rest": 9}, "shares_of_the_lowest_empty_state_percent": {"N 2p": 46, "Mn 3d": 42, "C 2p": 3, "H 1s": 1, "the rest": 9}, "other_spins_edge_below_the_valence_band_top_eV": 0.96, "other_spins_edge_above_the_conduction_band_bottom_eV": 0.28, "top_and_bottom_have_opposite_spins": false}, "structure": {"cell": {"a": 8.422, "b": 8.689, "c": 11.94, "alpha": 95.63, "beta": 104.37, "gamma": 102.27}, "sites": [["Mn", "2i", 0.1405, 0.2279, 0.2364], ["C", "2i", 0.0038, 0.5091, 0.665], ["C", "2i", 0.1117, 0.4293, 0.6261], ["C", "2i", 0.1471, 0.5728, 0.3037], ["C", "2i", 0.1624, 0.7532, 0.6477], ["C", "2i", 0.2113, 0.7375, 0.3279], ["C", "2i", 0.2495, 0.518, 0.5974], ["C", "2i", 0.2753, 0.6825, 0.6077], ["C", "2i", 0.3537, 0.803, 0.2943], ["C", "2i", 0.3607, 0.5404, 0.2179], ["C", "2i", 0.3518, 0.6522, 0.9131], ["C", "2i", 0.4272, 0.1559, 0.1242], ["C", "2i", 0.4213, 0.5331, 0.8744], ["C", "2i", 0.4292, 0.7048, 0.2375], ["C", "2i", 0.4361, 0.4236, 0.1654], ["C", "2i", 0.4267, 0.8102, 0.9123], ["N", "2i", 0.0126, 0.7879, 0.9203], ["N", "2i", 0.0245, 0.2906, 0.0083], ["N", "2i", 0.0306, 0.6688, 0.6761], ["N", "2i", 0.0388, 0.0031, 0.2392], ["N", "2i", 0.0523, 0.3621, 0.9365], ["N", "2i", 0.1063, 0.0589, 0.8109], ["N", "2i", 0.2231, 0.4782, 0.2513], ["N", "2i", 0.2452, 0.1228, 0.8566], ["N", "2i", 0.237, 0.0899, 0.535], ["N", "2i", 0.2668, 0.1597, 0.4625], ["N", "2i", 0.3054, 0.2357, 0.3904], ["N", "2i", 0.3613, 0.2697, 0.1628], ["H", "2i", 0.0909, 0.3009, 0.6197], ["H", "2i", 0.1519, 0.8135, 0.372], ["H", "2i", 0.177, 0.8811, 0.6562], ["H", "2i", 0.2381, 0.6204, 0.9411], ["H", "2i", 0.3359, 0.4593, 0.5667], ["H", "2i", 0.36, 0.0341, 0.123], ["H", "2i", 0.3825, 0.7546, 0.5867], ["H", "2i", 0.3623, 0.4092, 0.8734], ["H", "2i", 0.372, 0.9054, 0.9378], ["H", "2i", 0.4063, 0.931, 0.3131], ["H", "2i", 0.4591, 0.245, 0.7887]], "relaxed_in": "r²SCAN+rVV10", "starting_structure": "a measured one from the Crystallography Open Database"}, "ground_state": {"method": "r²SCAN+rVV10", "program": "our DFT code", "energy_above_hull_meV_per_atom": 303, "magnetic_order": "ferromagnetic", "kind_of_order_is_decided_in_this_method": false}, "notes_on_the_results": {"notes": ["The remaining notes are on the crystal's structure and ground state.", "Its volume ends 5% smaller than in the measured structure from which it began. The calculation leaves out thermal and zero-point expansion.", "The magnetic order is undecided, since the lowest states are too close to rank with confidence.", "The gap depends on the order: in r²SCAN+rVV10 and on the same k-points, another state, with opposed spins and no net moment, has a gap that is 0.06 eV wider."]}, "run_times": {"this_property": ["Our DFT code, r²SCAN+rVV10 single point with density of states (78 atoms, 36 k-points, 245-point k-mesh for the density of states, spin-polarised): 15 min on 16 vCPUs (Intel Xeon)."]}}